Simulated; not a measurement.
{"formula": "ZrPt4", "space_group": "Imma", "property": "plasma frequency and Fermi velocity", "method": {"name": "r²SCAN", "program": "The DFT code and BoltzTraP2 26.3.1", "known_error": "In our tests on 28 metals, its plasma frequencies missed the measured ones by 13% in the median and were mostly too high, most of all in the magnets Fe and FeSn, at 1.7 and 2.6 times the measured."}, "notes": ["BoltzTraP2 interpolated the bands from 578 irreducible k-points. The sums over the Fermi surface are at 300 K, without spin–orbit coupling. The plasma frequency is Drude's, unscreened. All electrons are taken to have one mean free path λ, which isn't calculated. Correlations that make electrons heavier are left out."], "structure": {"cell": {"a": 4.136, "b": 5.62, "c": 14.07}, "sites": [["Zr", "4e", 0, 0.25, 0.3909], ["Pt", "4a", 0, 0, 0], ["Pt", "4e", 0, 0.25, 0.5961], ["Pt", "8h", 0, 0.0086, 0.8084]], "relaxed_in": "r²SCAN", "starting_structure": "a calculated one from the Alexandria database"}, "values": {"plasma_frequency_eV": 3.56, "rms_fermi_velocity_1e5_m_per_s": 3.78, "resistivity_times_mean_free_path_1e-16_ohm_m2": 16.0, "lowest_plasma_frequency_eV": 2.7, "highest_plasma_frequency_eV": 3.96, "resistivity_times_mean_free_path_along_best_axis_1e-16_ohm_m2": 13.1, "resistivity_times_mean_free_path_along_worst_axis_1e-16_ohm_m2": 22.7}, "ground_state": {"method": "r²SCAN", "program": "dft", "energy_above_hull_meV_per_atom": 53, "magnetic_order": "none"}, "notes_on_the_results": {"notes": ["The plasma frequency is 3.96 eV along a, 3.88 along b and 2.70 along c, with a root mean square of 3.56. On their own k-mesh, these sums have 0.55 states per eV and atom at the Fermi level.", "The resistivity times λ is 13.1 × 10⁻¹⁶ Ω m² along a, 14.9 along b and 22.7 along c, with a harmonic mean of 16.0.", "The remaining notes are on the crystal's structure and ground state.", "Another structure of this formula, one built by analogy with a form of HfPt₄, in space group P4/mmm, lies 35 meV per atom below the crystal."]}, "run_times": {"this_property": ["r²SCAN single point with band energies, 5 runs (10 atoms, 320 k-points): from 17 s (bands at 320 k-points) to 55 s (bands at 578 k-points) on 16 vCPUs, summing to 2.4 min.", "BoltzTraP2, band interpolation and Boltzmann transport, 3 runs (10 atoms, 7 bands): from 8 s (93 irreducible k-points) to 9 s (578 irreducible k-points) on 4 vCPUs (AMD EPYC), summing to 25 s.", "Together these used 39 vCPU-minutes."]}}